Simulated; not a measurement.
{"formula": "Li2TlAsBr6", "space_group": "R-3", "property": "spin–orbit splittings at the band edges", "method": {"name": "r²SCAN with spin–orbit coupling", "program": "dft", "known_error": "In our tests on 11 semiconductors with no atom heavier than tellurium, r²SCAN's split-off energies were typically 5% under the measured ones (in Carrier and Wei, arXiv:cond-mat/0403409), while its gaps are usually too narrow, and its spin splittings have had only one test against measurement (Sakano et al., arXiv:1205.3005)."}, "notes": ["The bands, and so the gap, were made self-consistent with spin–orbit coupling, with no atom moved.", "The crystal has an inversion, which with time reversal keeps every level twofold, so no band's spins are split.", "The remaining notes are on the crystal's structure and ground state.", "Without spin–orbit coupling, the gap in r²SCAN+rVV10 of a halide of Tl or Pb is typically about 10% too narrow.", "With spin–orbit coupling a gap in r²SCAN+rVV10 is usually too narrow, so it needn't be nearer the real one than the gap without."], "values": {"r²SCAN_gap_without_the_coupling_eV": 2.55, "r²SCAN_gap_with_the_coupling_eV": 2.32, "valence_top_at": "Γ", "conduction_bottom_at": "Γ", "valence_spin_splitting_meV": 0, "valence_spin_splitting_coefficient_α_eV_Å": 0, "conduction_spin_splitting_meV": 0, "conduction_spin_splitting_coefficient_α_eV_Å": 0}, "structure": {"cell": {"a": 6.706, "c": 23.066}, "sites": [["Li", "6c", 0, 0, 0.1683], ["Tl", "3a", 0, 0, 0], ["As", "3b", 0, 0, 0.5], ["Br", "18f", 0.0067, 0.3279, 0.4342]], "relaxed_in": "r²SCAN+rVV10", "starting_structure": "a calculated one from the Alexandria database"}, "ground_state": {"method": "r²SCAN+rVV10", "program": "dft", "energy_above_hull_meV_per_atom": 38, "magnetic_order": "none"}, "notes_on_the_results": {"notes": ["Without the coupling, neither edge is a threefold level that lies clear of the other bands, so no split-off energy is given."]}, "run_times": {"this_property": ["r²SCAN single point, 2 runs (10 atoms): 7 s (36 k-points) and 32 s (196 k-points) on 4 vCPUs (Intel Xeon).", "r²SCAN single point with band energies, 2 runs (10 atoms, 36 k-points): 12 s (bands at 25 k-points) and 33 s (bands at 51 k-points) on 4 vCPUs (Intel Xeon).", "r²SCAN+SOC single point with band energies (10 atoms, 36 k-points, with a search for the band edges over many further k-points): 10 s on 16 vCPUs (Intel Xeon).", "Together these used 8.3 vCPU-minutes."]}}